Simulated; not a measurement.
{"formula": "Mg3Ru5P4", "space_group": "Pm", "property": "electric field gradients and quadrupole couplings", "method": {"name": "r²SCAN", "program": "dft", "known_error": "In our tests on 74 crystals, 83 quadrupole couplings of various elements lay typically 10% from the measured ones, and within 25% four times in five, though small ones can be far off."}, "notes": ["The gradients are for atoms at rest. Vzz is the tensor's principal value of largest size. A coupling is the size of eQVzz/h, for the isotope's tabulated quadrupole moment Q (Stone, IAEA, INDC(NDS)-0833, 2021). A site's number counts its element's sites in the structure's order."], "caution": "Some of these results are doubtful; see the notes after them.", "values": {"sites": {"Mg1": {"Vzz_1e21_V_per_m2": -0.82, "asymmetry": 0.47, "Vzz_axis": "at 34° to its shortest bond (to P)", "isotope": "25Mg", "quadrupole_coupling_size_MHz": 3.97, "highest_NQR_line_MHz": 1.14}, "Mg2": {"Vzz_1e21_V_per_m2": -0.37, "asymmetry": 0.22, "Vzz_axis": "along c", "isotope": "25Mg", "quadrupole_coupling_size_MHz": 1.8, "highest_NQR_line_MHz": 0.534}, "Mg3": {"Vzz_1e21_V_per_m2": -1.08, "asymmetry": 0.23, "Vzz_axis": "towards a neighbouring Ru", "isotope": "25Mg", "quadrupole_coupling_size_MHz": 5.19, "highest_NQR_line_MHz": 1.54}, "Ru1": {"Vzz_1e21_V_per_m2": -4.81, "asymmetry": 0.38, "isotope": "101Ru", "quadrupole_coupling_size_MHz": 53.5, "highest_NQR_line_MHz": 15.6}, "Ru2": {"Vzz_1e21_V_per_m2": -1.12, "asymmetry": 0.42, "isotope": "101Ru", "quadrupole_coupling_size_MHz": 12.4, "highest_NQR_line_MHz": 3.61}, "Ru3": {"Vzz_1e21_V_per_m2": -4.03, "asymmetry": 0.92, "isotope": "101Ru", "quadrupole_coupling_size_MHz": 44.8, "highest_NQR_line_MHz": 12.0}, "Ru4": {"Vzz_1e21_V_per_m2": -7.03, "asymmetry": 0.76, "isotope": "101Ru", "quadrupole_coupling_size_MHz": 78.1, "highest_NQR_line_MHz": 21.5}, "Ru5": {"Vzz_1e21_V_per_m2": 3.59, "asymmetry": 0.77, "isotope": "101Ru", "quadrupole_coupling_size_MHz": 40.0, "highest_NQR_line_MHz": 11.0}, "P1": {"Vzz_1e21_V_per_m2": 2.74, "asymmetry": 0.57}, "P2": {"Vzz_1e21_V_per_m2": 4.11, "asymmetry": 0.65}, "P3": {"Vzz_1e21_V_per_m2": -3.48, "asymmetry": 0.57}, "P4": {"Vzz_1e21_V_per_m2": 4.09, "asymmetry": 0.44}}}, "structure": {"cell": {"a": 6.448, "b": 3.799, "c": 6.911, "beta": 90.14}, "sites": [["Mg", "1a", 0, 0, 0], ["Mg", "1a", 0.486, 0, 0.824], ["Mg", "1b", 0.5352, 0.5, 0.4931], ["Ru", "1a", 0.373, 0, 0.2197], ["Ru", "1a", 0.8583, 0, 0.5995], ["Ru", "1b", 0.0599, 0.5, 0.3209], ["Ru", "1b", 0.1691, 0.5, 0.7133], ["Ru", "1b", 0.6689, 0.5, 0.1066], ["P", "1a", 0.2049, 0, 0.5144], ["P", "1a", 0.7413, 0, 0.2861], ["P", "1b", 0.2914, 0.5, 0.0416], ["P", "1b", 0.8051, 0.5, 0.7888]], "relaxed_in": "r²SCAN", "starting_structure": "a guess, made by putting other elements into another crystal's structure, and relaxing or resizing it with learned potentials"}, "ground_state": {"method": "r²SCAN", "program": "dft", "energy_above_hull_meV_per_atom": 12, "magnetic_order": "none"}, "notes_on_the_results": {"notes": ["At Ru1, Ru2, Ru3, Ru4, Ru5, P1, P2, P3 and P4, a coarser mesh of k-points may change the gradient by up to a quarter, or by 0.04 × 10²¹ V/m² where it is small.", "Where the asymmetry is near 1, Vzz's sign and axis say little."]}, "run_times": {"this_property": ["r²SCAN single point with electric field gradients, 2 runs (12 atoms): 22 s (512 k-points) and 38 s (1,080 k-points) on 16 vCPUs (AMD EPYC)."]}}